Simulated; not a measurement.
{"what": "The passage of one W atom through monolayer 1H-MoS₂ with two S vacancies, one in each face and as close as they can be, at 2% biaxial tension.", "series": ["Metals through monolayer 1H-MoS₂ with two S vacancies, one in each face and as close as they can be, at 2% biaxial tension (the metal changes)", "W through monolayer 1H-MoS₂ with two S vacancies, one in each face and as close as they can be, under biaxial tension (the strain changes)"], "method": "Plane-wave PAW DFT in our DFT code, with a smooth cutoff about 450 eV, Gaussian smearing of 0.01 eV, a dipole correction and a search for lower electronic states at each minimum and top. Structures, and every value that names no other method, are from r²SCAN+rVV10 on Γ alone, at its own lattice constant. The values of HSE06+rVV10, rev-vdW-DF2, RPBE are single points at those structures, and not their own minima or saddles. HSE06's rVV10 has our DFT code's own fitted damping. RPBE has no dispersion. Each value under energies includes the change that r²SCAN+rVV10 gave on a Γ-centred 3×3 k-mesh. The periodic cell is neutral, with one guest, and the sheet free-standing, with no substrate, metal film or field. Energies are static, with no zero-point or thermal terms, and with collinear spin and no spin–orbit coupling.", "search": "The learned potential PET-MAD-S 1.6 proposed the structures: it dropped the atom on up to ten spots of each face (or of one, where they're alike) and put it at 16 random places in the sheet, all within 2.5 Å of the defect's middle, and relaxed 10 ways through, of which 2 had their minima relaxed in DFT. The minima and tops given here were then relaxed in r²SCAN+rVV10, with every atom free and the cell fixed, the tops by a climbing elastic band. The atom was also dropped into the widest channel, and straight over the potential's best landing, in r²SCAN+rVV10 itself. The path is the lowest over all those hops, which may be joined through copies by symmetry. Hops that looked far lower than the highest weren't climbed. No path was tried on which the atom stays behind in place of one of the sheet's, so a lower route may exist.", "lab_check": "The barriers are unchecked, as we found no measured one for a metal's passage through a known opening. Against related measurements, mostly on supported sheets or bulk crystals, r²SCAN+rVV10 missed two of our marks. Taking a top under the free atom's energy plus 0.3 eV as passable, it gave 4 of 5 reported outcomes (3 of them inferred with DFT's help), but not the only one that was blocked, Au at bilayer silica. For K on graphene it gave a binding 46% (0.46 eV) stronger, and a height just over 7% lower, than those on graphite, against marks of 25% and 7%. It met our marks on 6 bond lengths in graphene's holes (1.2% off on average; 4 are EXAFS fits of N-doped carbon powders) and on adatoms' sites and magnetism (5 of 6 right, but not Co's site).", "known_errors": "The search can miss a lower path or minimum. A second one, with other random starts and twice the effort, moved 5 of 58 random cases' barriers by over 0.1 eV: one down by 0.4 eV (53%), and four up by 8 to 14%. Another learned potential led DFT to a barrier over 0.1 eV lower in 2 of 27 (by 4 to 5%), and to such a deeper minimum in 1 of 28 (by 7% of its binding). Cells about twice as large moved 10 barriers by 0.05 eV on average (1.5% of their mean, but 45% of the smallest), and their binding energies by up to 7%, though the cases that depend most on the k-mesh weren't among them. In 4 cases VASP, on the same structures, differed by up to 0.02 eV in the barrier (at most 8%) and up to 0.13 eV in the binding energy (29% of that one).", "definitions": "A minimum counts if the guest has pulled none of the sheet's atoms from its place and lies within 3.3 Å of the defect's axis, or else only where no other was found. A landing is the lowest such one that an atom dropped from that side relaxed into, which can lie within the sheet, or at which the proposed paths stopped at over 2.1 Å from the middle on that side, if the way from there has the same top. A barrier is the path's top over that landing, so it leaves out the energy to get away again afterwards. The binding energy is the free atom's and the empty sheet's, less that of the deepest minimum that counts, which needn't lie on the path. A height is over the sheet's middle plane, as that lies about the atom. The solid metal is bcc W.", "empty_sheet": {"cell": "Mo27S52", "unstrained_lattice_constant_A": 3.172, "faces_are_alike": true, "widest_straight_channel_radius_to_the_nuclei_A": 1.77, "cell_moment_muB": {"r²SCAN+rVV10": 0.0, "HSE06+rVV10": 0.0, "rev-vdW-DF2": 0.0, "RPBE": 0.0}, "highest_filled_and_lowest_empty_level_from_the_upper_vacuum_eV": {"r²SCAN+rVV10": [-5.95, -5.02], "HSE06+rVV10": [-6.26, -4.85]}, "about": "This is the lowest form that was found from starts near the plain cut. One whose atoms have hopped to other sites could be lower.", "largest_move_as_the_opening_relaxed_A": 0.18}, "free_atom_moment_muB": {"r²SCAN+rVV10": 6.0, "HSE06+rVV10": 6.0, "rev-vdW-DF2": 6.0, "RPBE": 6.0}, "energies": {"barrier_from_above_eV": {"r²SCAN+rVV10": 2.12, "HSE06+rVV10": 2.03, "rev-vdW-DF2": 2.09, "RPBE": 2.27}, "binding_energy_eV": {"r²SCAN+rVV10": 5.72, "HSE06+rVV10": 6.05, "rev-vdW-DF2": 6.25, "RPBE": 4.96}, "top_over_the_free_atom_eV": {"r²SCAN+rVV10": -3.6, "HSE06+rVV10": -4.02, "rev-vdW-DF2": -4.16, "RPBE": -2.7}, "deepest_minimum_over_the_solid_metal_eV": {"r²SCAN+rVV10": 2.64}, "top_over_the_solid_metal_eV": {"r²SCAN+rVV10": 4.76}}, "agreement": {"barrier_from_above": "The 4 functionals span 0.24 eV (11% of r²SCAN+rVV10's value), and agree on the sign.", "binding_energy": "The 4 functionals span 1.29 eV (23% of r²SCAN+rVV10's value), and agree on the sign.", "top_over_the_free_atom": "The 4 functionals span 1.46 eV (41% of r²SCAN+rVV10's value), and agree on the sign."}, "rates": {"about": "log₁₀ of the passages a second of an atom at the upper landing, by Arrhenius's law with an assumed, and not calculated, attempt frequency of 10¹³ per second. It leaves out getting away on the far side, and the atom's leaving by easier ways.", "at_100_C": {"r²SCAN+rVV10": -15.6, "HSE06+rVV10": -14.4, "rev-vdW-DF2": -15.2, "RPBE": -17.7, "spread_in_decades": 3.2}, "at_400_C": {"r²SCAN+rVV10": -2.9, "HSE06+rVV10": -2.2, "rev-vdW-DF2": -2.6, "RPBE": -4.0, "spread_in_decades": 1.8}}, "landing_from_above": {"height_A": 1.41, "nearest_neighbours_A": {"Mo": [2.4, 2.4, 2.62], "S": [2.61, 2.63]}, "guest_hirshfeld_moment_muB": 0.0, "guest_bader_charge_e": 0.36, "largest_move_of_a_sheet_atom_A": 0.41, "cell_moment_muB": {"r²SCAN+rVV10": 0.0, "HSE06+rVV10": 0.0, "rev-vdW-DF2": 0.0, "RPBE": 0.0}, "highest_filled_and_lowest_empty_level_from_the_upper_vacuum_eV": {"r²SCAN+rVV10": [-5.47, -4.8], "HSE06+rVV10": [-5.75, -4.69]}}, "top_of_the_path": {"height_A": -0.41, "nearest_neighbours_A": {"Mo": [2.25, 2.25, 2.71, 2.81], "S": [2.69, 2.69]}, "guest_hirshfeld_moment_muB": 0.0, "guest_bader_charge_e": 0.23, "largest_move_of_a_sheet_atom_A": 0.75, "cell_moment_muB": {"r²SCAN+rVV10": 0.0, "HSE06+rVV10": 0.0, "rev-vdW-DF2": 0.0, "RPBE": 0.0}, "highest_filled_and_lowest_empty_level_from_the_upper_vacuum_eV": {"r²SCAN+rVV10": [-5.89, -5.3], "HSE06+rVV10": [-6.18, -5.13]}, "energy_of_bending_the_sheet_alone_eV": 3.09}, "path": {"about": "From above to below, in r²SCAN+rVV10, without the finer mesh. Energies count from the landing from above, and the images' include the smearing's entropy.", "steps": [{"minimum_eV": 0.0, "height_A": 1.41, "nearest_neighbours_A": {"Mo": [2.4, 2.4, 2.62], "S": [2.61, 2.63]}}, {"hop": "climbed", "top_eV": 0.22, "images_height_A": [1.41, 1.43, 1.44, 1.44, 1.43], "images_eV": [0.0, 0.04, 0.17, 0.22, 0.17], "images_cell_moment_muB": [0.0, 0.0, 0.0, 2.0, 2.0]}, {"minimum_eV": 0.17, "height_A": 1.43, "nearest_neighbours_A": {"Mo": [2.43, 2.43, 2.43]}}, {"hop": "climbed", "top_eV": 2.12, "images_height_A": [1.43, 1.42, 1.04, 0.11, -0.41, -1.19, -1.43, -1.43], "images_eV": [0.17, 0.0, 0.74, 1.86, 2.12, 0.34, 0.05, 0.17], "images_cell_moment_muB": [2.0, 0.0, 0.0, 0.0, 0.0, 0.0, 0.0, 2.0], "its_dips_relaxed": [{"minimum_eV": 0.0, "height_A": 1.41, "nearest_neighbours_A": {"Mo": [2.4, 2.41, 2.62], "S": [2.61, 2.63]}}, {"minimum_eV": 0.0, "height_A": -1.41, "nearest_neighbours_A": {"Mo": [2.4, 2.4, 2.62], "S": [2.62, 2.62]}}]}, {"minimum_eV": 0.17, "height_A": -1.43, "nearest_neighbours_A": {"Mo": [2.43, 2.43, 2.43]}}, {"hop": "a copy of another by symmetry", "top_eV": 0.22, "images_height_A": [-1.43, -1.44, -1.44, -1.43, -1.41], "images_eV": [0.17, 0.22, 0.17, 0.04, 0.0], "images_cell_moment_muB": [2.0, 2.0, 0.0, 0.0, 0.0]}, {"minimum_eV": 0.0, "height_A": -1.41, "nearest_neighbours_A": {"Mo": [2.4, 2.4, 2.62], "S": [2.61, 2.63]}}], "crosses_this_far_from_the_axis_A": 1.1, "higher_paths_tops_eV": [2.57]}, "structures": {"about": "Cartesian positions in Å, from r²SCAN+rVV10, of the guest and of 24 of the sheet's atoms about its way.", "cell": [[14.561, 8.407, 0.0], [-14.561, 8.407, 0.0], [0.0, 0.0, 17.0]], "empty": ["Mo 3.17 -1.83 0.00", "Mo 1.47 0.85 0.00", "S 3.11 0.02 1.53", "S 3.11 0.02 -1.53", "Mo 4.81 0.94 0.00", "Mo -1.47 0.85 0.00", "Mo -3.22 3.69 0.00", "S -1.57 2.69 1.53", "S -1.57 2.69 -1.53", "Mo 0.00 3.67 0.00", "S 1.57 2.69 1.53", "S 1.57 2.69 -1.53", "S 0.00 5.56 1.53", "S 0.00 5.56 -1.53", "Mo 3.22 3.69 0.00", "Mo -3.17 -1.83 0.00", "S -1.54 -2.71 1.53", "S -1.54 -2.71 -1.53", "Mo 0.00 -1.69 0.00", "S 1.54 -2.71 1.53", "S 1.54 -2.71 -1.53", "Mo -4.81 0.94 0.00", "S -3.11 0.02 1.53", "S -3.11 0.02 -1.53"], "landing_from_above": ["W 0.00 0.60 1.40", "Mo 3.29 -1.84 0.00", "Mo 1.85 0.87 -0.10", "S 3.34 0.01 1.51", "S 3.37 -0.10 -1.68", "Mo 4.93 0.91 -0.06", "Mo -1.86 0.86 -0.11", "Mo -3.25 3.70 0.00", "S -1.60 2.67 1.55", "S -1.61 2.78 -1.55", "Mo 0.00 3.69 0.02", "S 1.60 2.68 1.55", "S 1.62 2.79 -1.55", "S 0.00 5.57 1.56", "S 0.00 5.58 -1.50", "Mo 3.25 3.70 0.00", "Mo -3.29 -1.84 0.00", "S -1.62 -2.69 1.60", "S -1.57 -2.66 -1.47", "Mo 0.00 -1.70 0.14", "S 1.62 -2.69 1.60", "S 1.57 -2.66 -1.47", "Mo -4.93 0.91 -0.06", "S -3.34 0.00 1.51", "S -3.38 -0.10 -1.68"], "top_of_the_path": ["W 0.00 0.98 -0.44", "Mo 3.34 -1.84 -0.01", "Mo 2.21 0.88 -0.04", "S 3.50 -0.08 1.64", "S 3.57 -0.10 -1.65", "Mo 5.06 0.88 0.00", "Mo -2.21 0.88 -0.04", "Mo -3.26 3.73 -0.02", "S -1.64 2.74 1.47", "S -1.67 2.73 -1.62", "Mo 0.00 3.76 -0.05", "S 1.65 2.74 1.47", "S 1.67 2.73 -1.62", "S 0.00 5.58 1.54", "S 0.00 5.62 -1.56", "Mo 3.26 3.74 -0.02", "Mo -3.34 -1.84 -0.01", "S -1.60 -2.66 1.52", "S -1.58 -2.66 -1.50", "Mo 0.00 -1.70 0.03", "S 1.60 -2.66 1.52", "S 1.58 -2.66 -1.50", "Mo -5.06 0.88 0.00", "S -3.50 -0.08 1.64", "S -3.57 -0.10 -1.65"]}, "run_times": ["relaxation with r²SCAN+rVV10 in our DFT code (3 atoms): 6 s on 8 vCPUs (AMD EPYC).", "starting structures, relaxed by the learned potential PET-MAD-S 1.6 (79 atoms): 62 s on 4 vCPUs (AMD EPYC).", "r²SCAN+rVV10 relaxations in our DFT code, with searches for lower electronic states, 21 runs (79 to 80 atoms): 154 to 1,594 s each on 16 vCPUs (AMD EPYC, AMD EPYC 9755, Intel Xeon).", "a search for resting places and paths, by the learned potential PET-MAD-S 1.6 (80 atoms): 1,092 s on 8 vCPUs (Intel Xeon).", "r²SCAN+rVV10 climbing elastic band in our DFT code, with a search for lower electronic states at its top, 3 runs (80 atoms): 941 to 2,939 s each on 16 vCPUs (AMD EPYC, Intel Xeon).", "single points in our DFT code, with searches for lower electronic states, by r²SCAN+rVV10, rev-vdW-DF2, RPBE, 4 runs (1 to 80 atoms): 36 to 1,148 s each on 16 vCPUs (AMD EPYC, AMD EPYC 9755, Intel Xeon).", "HSE06+rVV10 single point in our DFT code, started from r²SCAN+rVV10's, with searches for lower electronic states, 2 runs (80 atoms): 53 to 70 s each on one H100.", "single points in our DFT code, with searches for lower electronic states, by r²SCAN+rVV10 (79 atoms): 823 s on 16 vCPUs (Intel Xeon).", "HSE06+rVV10 single point in our DFT code, started from r²SCAN+rVV10's, with searches for lower electronic states, 2 runs (1 to 79 atoms): 16 to 44 s each on one H200.", "r²SCAN+rVV10 relaxation of the solid metal in our DFT code (1 atoms): 9 s on 8 vCPUs (AMD EPYC)."]}